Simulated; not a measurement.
{"formula": "Na4FeO3", "space_group": "Cc", "property": "band gap", "method": {"name": "HSE06, without phonons or spin–orbit coupling", "program": "dft", "known_error": "In our tests on 44 magnetic insulators of 3d metals, HSE06 missed the measured gap, mostly an edge of absorption, by 0.7 eV on average, and was usually too wide."}, "notes": ["Whether the gap is direct is judged in the zone of the magnetic cell, which is twice as large as the crystal's primitive cell and folds its bands.", "Excitations within a partly filled d shell can absorb light far below this gap.", "The remaining notes are on the crystal's structure and ground state.", "r²SCAN+U can choose the wrong magnetic order, or give one to a crystal that really has none."], "caution": "The crystal's structure or ground state is in some doubt; see the notes after the results.", "structure": {"cell": {"a": 10.924, "b": 5.774, "c": 8.154, "beta": 113.62}, "sites": [["Na", "4a", 0, 0.1558, 0], ["Na", "4a", 0.0754, 0.2884, 0.6844], ["Na", "4a", 0.174, 0.1604, 0.4002], ["Na", "4a", 0.2698, 0.3377, 0.086], ["Fe", "4a", 0.4032, 0.148, 0.7851], ["O", "4a", 0.0673, 0.4989, 0.9254], ["O", "4a", 0.2331, 0.0105, 0.6881], ["O", "4a", 0.4468, 0.4499, 0.7367]], "relaxed_in": "r²SCAN+U (U = 2.5 eV on Fe)", "starting_structure": "a calculated one from the Materials Project"}, "values": {"band_gap_eV": 2.57, "gap_type": "indirect, but nearly direct", "least_direct_gap_eV": 2.58, "sizes_of_the_largest_moments_within_atomic_spheres_μB": {"Fe": 3.31, "O": 0.14}}, "ground_state": {"method": "r²SCAN+U", "program": "dft", "energy_above_hull_meV_per_atom": 0, "band_gap_eV": 1.93, "magnetic_order": "antiferromagnetic"}, "notes_on_the_results": {"notes": ["The remaining notes are on the crystal's structure and ground state.", "The lowest calculated mixture of competing phases rests on the fitted energy of Fe, with which that metal's compounds are usually off by 0.1 eV for each of its atoms, and seldom by over 0.3. Alloys and other metal-rich compounds of Fe are left out in r²SCAN+U, and one of them might lower the mixture."]}, "run_times": {"this_property": ["HSE06 single point with band energies (32 atoms, 18 k-points, bands at 6 k-points, spin-polarised): 2.2 min on 16 vCPUs (AMD EPYC)."]}}